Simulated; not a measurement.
{"formula": "CaInI4", "space_group": "C2/m", "property": "one free layer's structure and bands, and the energy to peel it off the crystal", "method": {"name": "r²SCAN+rVV10", "program": "dft", "known_error": "In our tests its exfoliation energies lay within the wide scatter of measurements for three crystals and 35% under the one measurement for a fourth, and of gapless layers only graphene has been compared, whose work function it put 0.3 eV too low."}, "notes": ["The layer's values leave out spin–orbit coupling.", "The shortest contact between the crystal's layers is I–I.", "The layer was relaxed with about 14 Å of vacuum between its images, keeping its symmetry, and wasn't tested for distortions or unstable vibrations. Its cell is converged to about 0.3% by its stress, with any steps made between relaxations in fixed cells.", "The space group and the ground state are the bulk crystal's, as are the sizes of the errors in the later notes, though their warnings about the method hold for the layer too."], "caution": "Some of these results are doubtful; see the notes after them.", "structure": {"free_layer": {"layer_group_in_its_standard_setting": "p2/m11", "cell": {"a": 4.345, "b": 7.769, "gamma": 90.0}, "columns": ["element", "x", "y", "height_Å"], "atoms": [["Ca", 0.0, 0.0, 0.0], ["In", 0.5, 0.5, 0.0], ["I", 0.0, 0.3287, -1.799], ["I", 0.5, 0.8311, -1.794], ["I", 0.5, 0.1689, 1.794], ["I", 0.0, 0.6713, 1.799]], "relaxed_in": "r²SCAN+rVV10"}, "bulk_crystal": {"cell": {"a": 15.891, "b": 4.321, "c": 7.789, "beta": 118.96}, "sites": [["Ca", "2a", 0, 0, 0], ["In", "2d", 0, 0.5, 0.5], ["I", "4i", 0.1307, 0, 0.7995], ["I", "4i", 0.3712, 0, 0.7037]], "relaxed_in": "r²SCAN+rVV10", "starting_structure": "a calculated one from the Alexandria database"}}, "values": {"exfoliation_energy_meV_per_Å2": 11.8, "exfoliation_energy_meV_per_atom": 66, "exfoliation_energy_from_a_better_stacking_meV_per_Å2": 12.3, "layer_band_gap_eV": 0.0, "layer_states_at_fermi_level_per_eV_per_atom": 0.67, "layer_work_function_eV": 5.02, "layer_magnetic_order": "none", "layer_thickness_between_outermost_nuclei_Å": 3.6, "layer_strain_when_freed_percent": {"least": -0.3, "greatest": 0.6}, "layer_spacing_in_the_crystal_Å": 6.95, "shortest_contact_between_layers_Å": 4.16}, "ground_state": {"method": "r²SCAN+rVV10", "program": "dft", "energy_above_hull_meV_per_atom": 63, "magnetic_order": "none"}, "notes_on_the_results": {"notes": ["By an estimate from runs of rigid layers, the crystal would gain 0.4 meV/Å² by sliding its layers to another stacking.", "The remaining notes are on the crystal's structure and ground state.", "In our runs, under 1% of the halogen-rich crystals that began from a measured structure were metals without moments. So the real crystal may distort, split its valences or take moments, and have a gap, though HSE06 seldom opened one in such a metal's own structure."]}, "run_times": {"this_property": ["r²SCAN+rVV10 single point, 8 runs (6 atoms, 910 k-points): 28 to 54 s each on 16 vCPUs (Intel Xeon), summing to 5.0 min.", "r²SCAN+rVV10 single point, 2 runs (6 atoms, 91 k-points, cell with vacuum): 19 to 31 s each on 4 vCPUs (Intel Xeon).", "r²SCAN+rVV10 relaxation in a fixed cell, 4 runs (6 atoms, 91 k-points, cell with vacuum): from 9 s to 16 s (both of those: 4 steps) on 16 vCPUs, summing to 55 s.", "r²SCAN+rVV10 single point with band energies (6 atoms, 91 k-points, bands at 140 k-points, cell with vacuum): 14 s on 16 vCPUs (Intel Xeon).", "Together these used 1.7 vCPU-hours."]}}